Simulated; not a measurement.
{"formula": "PaNiBN", "space_group": "P4/nmm", "property": "optical response and colour of a metal", "method": {"name": "r²SCAN", "program": "dft", "known_error": "In our tests on 21 metals, its reflectance near 633 nm missed the measured one by 4 percentage points in the median, but by 19 to 28 in copper, TiN and AuAl₂, and in an earlier test by 38 in VN."}, "notes": ["The spectrum is that of independent particles, without local fields or spin–orbit coupling. The free electrons' damping isn't calculated, but taken as 0.1 eV. The transitions between bands are smeared by 0.1 eV, and their lifetimes, which would smooth peaks and dips, are left out.", "A reflectance is a flat surface's at normal incidence, and the colour is that of its mirror reflection in daylight. They and ε are means over polarisations. The film is free-standing and has that mean ε, and the sunlight is AM1.5G. The sphere is far smaller than the wavelength, and a value for a range is a mean over photon energy.", "These are the figures of the magnetic order that is given, and can change much with that order. The plasma energy and colour can be far off if the moments are false. Correlation, which makes the electrons of a narrow f band heavier, is left out, so the real plasma energies are probably lower. r²SCAN misplaces the f levels of Pa, so the transitions from or to them are unreliable.", "The lowest plasmon is taken as the first energy at which ε₁ rises through zero with an ε₂ under 2, or under 5 if that zero is sharp. The strongest peak of energy loss can lie far higher. Over 8 eV ε₁ often grazes zero, so the plasmon can be many eV wide, and another zero could have counted. Its energy hasn't been tested against measurement.", "The remaining notes are on the crystal's structure and ground state.", "Few compounds of Pa have been made, so a missing competing phase is likelier than usual.", "DFT can miss strong correlation in the 5f bands of protactinium, so the real states at the Fermi level may be quite different."], "caution": "The crystal's structure or ground state is in some doubt; see the notes after the results.", "structure": {"origin_choice": 2, "cell": {"a": 3.539, "c": 7.431}, "sites": [["Pa", "2c", 0.25, 0.25, 0.3189], ["Ni", "2a", 0.75, 0.25, 0], ["B", "2c", 0.25, 0.25, 0.8426], ["N", "2c", 0.25, 0.25, 0.6383]], "relaxed_in": "r²SCAN", "starting_structure": "a calculated one from the Open Quantum Materials Database"}, "values": {"unscreened_plasma_energy_of_free_electrons_eV": 2.65, "least_unscreened_plasma_energy_over_polarisations_eV": 0.75, "polarisation_of_plasmon_and_onset": "across c", "lowest_plasmon_eV": 18.25, "interband_onset_eV": null, "reflectance_percent": {"450 nm": 46, "550 nm": 47, "633 nm": 51, "650 nm": 50}, "permittivity_at_633_nm": {"ε1": 2.6, "ε2": 17}, "interband_ε2": {"0.5 eV": 37, "0.75 eV": 42, "1 eV": 29, "1.25 eV": 28, "1.5 eV": 27, "2 eV": 17, "3 eV": 12, "5 eV": 5.9}, "colour_CIELAB": {"L*": 74, "a*": 3, "b*": 3, "C*": 4}, "sunlight_absorbed_by_an_opaque_piece_percent": 48, "daylight_through_a_10_nm_film_percent": 29, "width_of_hyperbolic_range_eV": 0.1, "absorption_of_a_small_sphere_in_water_um2_per_um3": {"400 to 700 nm": 16, "700 to 1350 nm": 4.8}, "mean_interband_ε2_from_800_to_2500_nm": 33}, "ground_state": {"method": "r²SCAN", "program": "dft", "energy_above_hull_meV_per_atom": 1, "magnetic_order": "antiferromagnetic"}, "notes_on_the_results": {"notes": ["The free electrons' plasma energy is 2.65 eV (3.2 across c and 0.7 along c). The plasmon is given for light polarised across c, where the crystal conducts best. That polarisation's ε₁ first rises through zero at 0.58 eV, but with an ε₂ of 20 that is too damped to count as a plasmon. The lowest zero that is sharp, or has little loss, is the plasmon at 18.25 eV.", "Up to 8 eV, the mean ε₂ of the transitions between bands has local peaks of 41 at 0.7 eV and 8.0 at 6.6 eV. For light polarised across c, the ε₂ of the transitions between bands is already over 1 at 0.3 eV, the lowest energy that is looked at, so no onset is given. A clear window, in which it stays under 1 just above the plasmon, is looked for only where the plasmon lies under 5 eV.", "At 633 nm, by axis, ε is 6.6 + 17i across c and −5.5 + 18i along c. Depending on the polarisation, it reflects 47% across c and 59% along c, a contrast of 12 points.", "Between 0.5 and 5 eV, a small sphere of it in water absorbs with its most prominent peak at 4.80 eV, where its cross-section for each volume is 55 μm² per μm³ and ε is −0.36 + 5.3i for the polarisation that absorbs most. The sphere's plasmon needs ε₁ near −3.5 and a small ε₂.", "From 0.3 eV, the lowest energy that is looked at, to 0.40 eV the crystal is hyperbolic: ε₁ is negative for one polarisation and positive for another, and in both larger in size than ε₂. The loss matters least at 0.30 eV, where ε is −74 + 46i across c and 97 + 42i along c. Its upper end is set by the negative ε₁, and just beyond it ε is −26 + 27i across c.", "The remaining notes are on the crystal's structure and ground state.", "DFT often gives a metal weak moments that the real one lacks, so this one's may not be real."]}, "run_times": {"this_property": ["r²SCAN single point with independent-particle optics (16 atoms, 484 k-points, 129 empty bands, k·p interpolation between the k-points, spin-polarised): 30 min on 16 vCPUs (AMD EPYC)."]}}